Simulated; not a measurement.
{"material": "amorphous SiO₂/largely crystalline HfO₂ with an oxide layer of Nb, at 3.6×10¹⁴ cations/cm²", "family": "thinner and thicker dipole layers between amorphous silica and largely crystalline hafnia", "design": {"dopant": "Nb", "codopant": null, "share": 50, "cations": 4}, "added_cations_1e14_per_cm2": {"Nb": 3.63}, "method": "Learned potentials made this structure. NEP89 quenched the two films, and PET-MAD relaxed them, and then, with every mass set to 25 u, melted the middle of the stack at 5000 K, held it at 3200 K for 4.5 ps, cooled it to 1400 K in 9 ps and then to 100 K, and relaxed it. r²SCAN at 500 eV (PAW, Γ point, dipole correction) then relaxed it for up to 12 steps, towards 0.12 eV/Å. Atoms tagged 0 stayed where the potentials put them, and those tagged 2 moved as one body. The undoped stacks' and crystalline oxides' values were calculated beforehand in the DFT code, with the same PAW files. A threshold shift is the vacuum step of a blank, which is the same stack with a layer of HfO₂, less this stack's. The blank's layer has as many cations as this one. What HSE06 adds to the blank is taken from a blank with eight. No cell was tested for whether bonds still join the silica to the hafnia.", "check_against_measurements": "At this dose the method failed its check. With La, Al and Y, mean shifts from the blank were 0.165 V off, where predicting no shift gives 0.166, though the three came out in the measured order. From the stack with no layer, which wasn't the check's zero, they were 0.05 V off. The measured values were interpolated or scaled from other doses, and the other elements and quantities are unchecked at this one. No measured shift was compared for Nb.", "limits": "There is no silicon channel, gate metal or fixed charge, and the layer was put at the interface by hand. The potentials have no explicit long-range electrostatics. PET-MAD's energies favour large dipoles more than r²SCAN's do, so it probably exaggerates differences between layers. The slab's free faces can set its gap. The melt's height is fixed by an assumed volume for each oxide, which the added thickness mostly repeats.", "note": "This is one small glass. Its step scatters from glass to glass by 0.6 to 1.2 V, depending on the layer, so only the mean of many is a prediction. A state's shares are as the DFT code divides it among the atoms, and another division would give other shares.", "zero_of_the_shifts": "The blank only adds HfO₂ to HfO₂, which should shift nothing, yet its vacuum step lies 0.21 ± 0.05 V from that of the stack with no layer, for an unknown cause. So the zero of these shifts is unsure by about that much, and those from the blank were mostly more negative than the measured ones.", "threshold_shift_of_all_cells_V": {"mean": -0.245, "standard_error": 0.067, "cells": 128, "mean_from_the_stack_with_no_layer": -0.032}, "r2SCAN": {"vacuum_step_hafnia_less_silica_eV": -1.182, "slab_gap_eV": 3.341, "highest_filled_state_shares": {"Si": 0.0, "O": 0.94, "Hf": 0.04, "Nb": 0.02}, "lowest_empty_state_shares": {"Si": 0.01, "O": 0.34, "Hf": 0.03, "Nb": 0.62}, "threshold_shift_V": -0.561, "largest_force_left_eV_per_angstrom": 0.073, "dopants": {"Nb": {"effective_coordination_number": 4.48, "oxygen_bond_angstrom": 1.91, "share_of_its_oxygens_on_Si": 0.27, "share_of_its_oxygens_on_Hf": 0.6}}, "Si_O_Si_bridges": 47, "oxygens_on_one_Si": 3, "O_O_bonds": 0}, "structure_from_the_learned_potentials": {"cell_angstrom": [10.5, 10.5, 28.0], "elements": "Si O O O O O O Si O Si O O Si O Si Si O O O O O O O Si O Si Si Si O Si O O Si O Si O O O Si Si O O O O O O Si Si O O O O O O Si Si O O O O O Si Si O O O O Si O Si O Si O Hf Hf O Hf Hf Hf O O Hf Hf O O Hf Hf O Hf O O O O O O O Hf O Hf Hf O O O Hf O O O O O O Hf O O Hf O O O Hf O O O Hf O O O Hf O Hf O O O O O O O Hf Hf O Hf Hf O O O O O Nb O O O O Nb O Nb O O O Nb O", "tags": "00010101010100010110011010101001110000010110100111100011001011001011111012222121222122121121212221111221221122111111122222211221112121211221211111111111111111", "positions_angstrom": [[4.192, 7.309, 6.149], [10.113, 2.678, 6.825], [5.676, 0.878, 5.027], [4.006, 4.398, 12.139], [7.445, 2.252, 6.533], [4.041, 7.14, 12.431], [2.158, 2.069, 6.304], [5.262, 7.975, 11.742], [2.629, 6.923, 5.922], [1.258, 2.222, 12.41], [1.363, 6.406, 8.25], [2.77, 6.18, 10.404], [7.486, 5.762, 8.484], [6.693, 7.176, 8.37], [5.198, 10.013, 5.846], [8.246, 0.344, 9.663], [8.448, 8.192, 6.283], [7.797, 5.399, 10.01], [9.996, 6.321, 12.624], [10.499, 6.681, 5.882], [5.989, 3.708, 5.159], [3.963, 2.956, 10.005], [0.257, 3.517, 12.59], [3.377, 1.341, 7.099], [0.593, 7.68, 10.629], [1.363, 6.176, 6.622], [9.356, 0.105, 12.549], [5.959, 2.256, 5.91], [5.525, 9.476, 12.32], [1.162, 3.162, 6.985], [6.44, 9.789, 6.868], [5.961, 4.437, 17.238], [1.247, 6.372, 9.856], [9.249, 0.417, 10.925], [8.837, 1.728, 7.13], [5.156, 6.067, 5.79], [8.263, 9.516, 8.686], [6.666, 4.734, 7.53], [5.213, 7.354, 8.987], [0.442, 5.066, 12.154], [4.788, 8.552, 5.243], [5.172, 1.716, 11.995], [5.21, 5.873, 9.798], [4.737, 2.256, 7.01], [6.727, 0.42, 10.293], [1.644, 3.34, 8.541], [6.424, 5.077, 5.936], [6.16, 0.41, 11.805], [7.515, 0.482, 12.779], [5.331, 0.657, 14.546], [1.883, 5.541, 12.766], [8.926, 6.031, 7.8], [8.643, 1.626, 8.738], [3.774, 10.405, 6.516], [4.812, 3.208, 11.365], [6.425, 5.511, 10.857], [4.245, 7.67, 7.747], [7.83, 5.786, 5.435], [4.981, 8.392, 10.182], [1.404, 4.589, 6.299], [9.218, 0.363, 14.271], [0.124, 7.804, 12.217], [8.938, 6.659, 6.29], [8.978, 0.225, 6.518], [0.375, 0.899, 12.813], [2.813, 1.052, 8.597], [0.451, 5.102, 10.515], [2.513, 2.368, 9.53], [1.668, 2.059, 10.856], [3.226, 5.81, 11.923], [6.476, 6.843, 11.821], [8.029, 9.513, 7.075], [5.856, 9.72, 17.353], [9.464, 1.45, 22.546], [4.217, 9.283, 21.445], [0.718, 7.844, 22.97], [5.965, 1.448, 22.547], [0.494, 2.909, 17.634], [9.464, 6.699, 22.545], [2.431, 9.142, 17.327], [2.466, 8.167, 21.153], [7.714, 9.286, 21.448], [2.466, 6.696, 22.542], [2.389, 3.876, 17.517], [0.712, 5.404, 22.912], [0.716, 4.033, 21.444], [9.412, 5.715, 18.776], [7.71, 5.406, 22.918], [2.404, 0.3, 18.682], [0.755, 9.463, 19.293], [7.716, 2.598, 22.972], [9.356, 9.569, 17.49], [5.966, 2.919, 21.157], [1.451, 8.159, 13.112], [7.717, 7.848, 22.973], [4.215, 7.845, 22.971], [7.714, 4.036, 21.446], [9.067, 2.048, 18.16], [7.665, 8.404, 17.64], [5.722, 0.381, 18.952], [7.646, 9.827, 19.29], [2.466, 2.916, 21.151], [4.213, 2.595, 22.971], [4.351, 8.352, 17.311], [7.711, 0.157, 22.921], [9.454, 0.197, 20.961], [7.621, 1.888, 15.792], [4.153, 9.491, 19.26], [0.718, 2.595, 22.97], [2.461, 0.192, 20.96], [2.397, 5.418, 18.87], [7.669, 6.92, 19.154], [4.284, 4.32, 19.295], [4.348, 3.028, 17.61], [0.761, 0.721, 17.143], [3.922, 6.71, 18.485], [7.514, 9.233, 15.585], [0.716, 9.283, 21.444], [9.464, 8.171, 21.157], [5.961, 0.196, 20.961], [0.712, 0.154, 22.914], [4.215, 4.034, 21.444], [2.462, 5.442, 20.959], [6.208, 2.044, 18.018], [6.051, 7.165, 17.244], [5.966, 6.696, 22.546], [5.96, 5.445, 20.959], [5.948, 5.762, 18.765], [0.926, 1.644, 19.262], [0.838, 6.722, 18.739], [4.216, 0.154, 22.916], [9.47, 4.356, 17.216], [5.966, 8.169, 21.157], [3.988, 1.567, 19.087], [9.453, 5.446, 20.96], [7.684, 3.29, 17.348], [9.71, 0.366, 18.927], [9.465, 2.92, 21.157], [2.466, 1.447, 22.544], [0.479, 8.274, 17.427], [4.215, 5.403, 22.915], [9.268, 7.105, 17.254], [7.692, 4.353, 19.208], [1.593, 7.044, 15.994], [6.256, 3.961, 11.303], [7.247, 0.35, 14.874], [0.478, 2.485, 15.53], [9.546, 8.975, 12.496], [2.582, 2.246, 13.353], [2.242, 0.08, 14.713], [3.731, 1.603, 14.861], [0.571, 4.292, 19.304], [2.118, 8.394, 14.894], [0.381, 9.166, 15.511], [3.407, 1.28, 16.729], [4.363, 3.185, 15.462], [0.484, 0.661, 15.195], [3.947, 8.336, 15.309]]}, "structure_after_r2SCAN": {"cell_angstrom": [10.5, 10.5, 28.0], "elements": "Si O O O O O O Si O Si O O Si O Si Si O O O O O O O Si O Si Si Si O Si O O Si O Si O O O Si Si O O O O O O Si Si O O O O O O Si Si O O O O O Si Si O O O O Si O Si O Si O Hf Hf O Hf Hf Hf O O Hf Hf O O Hf Hf O Hf O O O O O O O Hf O Hf Hf O O O Hf O O O O O O Hf O O Hf O O O Hf O O O Hf O O O Hf O Hf O O O O O O O Hf Hf O Hf Hf O O O O O Nb O O O O Nb O Nb O O O Nb O", "tags": "00010101010100010110011010101001110000010110100111100011001011001011111012222121222122121121212221111221221122111111122222211221112121211221211111111111111111", "positions_angstrom": [[4.192, 7.309, 6.149], [10.113, 2.678, 6.825], [5.676, 0.878, 5.027], [3.899, 4.396, 12.213], [7.445, 2.252, 6.533], [3.889, 7.133, 12.454], [2.158, 2.069, 6.304], [5.114, 7.94, 11.747], [2.629, 6.923, 5.922], [0.986, 2.105, 12.365], [1.363, 6.406, 8.25], [2.674, 6.157, 10.445], [7.486, 5.762, 8.484], [6.693, 7.176, 8.37], [5.198, 10.013, 5.846], [8.145, 0.354, 9.634], [8.448, 8.192, 6.283], [7.73, 5.392, 10.022], [9.775, 6.218, 12.513], [10.499, 6.681, 5.882], [5.989, 3.708, 5.159], [3.799, 2.993, 10.064], [0.056, 3.451, 12.496], [3.377, 1.341, 7.099], [0.444, 7.626, 10.605], [1.363, 6.176, 6.622], [9.058, 0.027, 12.542], [5.959, 2.256, 5.91], [5.378, 9.463, 12.276], [1.162, 3.162, 6.985], [6.44, 9.789, 6.868], [5.318, 4.25, 17.308], [1.171, 6.345, 9.85], [9.068, 0.402, 10.934], [8.837, 1.728, 7.13], [5.156, 6.067, 5.79], [8.263, 9.516, 8.686], [6.666, 4.734, 7.53], [5.213, 7.354, 8.987], [0.281, 4.997, 12.087], [4.788, 8.552, 5.243], [5.016, 1.694, 11.942], [5.159, 5.862, 9.75], [4.737, 2.256, 7.01], [6.586, 0.417, 10.196], [1.644, 3.34, 8.541], [6.424, 5.077, 5.936], [5.981, 0.394, 11.7], [7.285, 0.484, 12.714], [4.918, 0.533, 14.513], [1.702, 5.468, 12.755], [8.926, 6.031, 7.8], [8.643, 1.626, 8.738], [3.774, 10.405, 6.516], [4.681, 3.219, 11.396], [6.335, 5.494, 10.842], [4.245, 7.67, 7.747], [7.83, 5.786, 5.435], [4.893, 8.364, 10.178], [1.404, 4.589, 6.299], [8.844, 0.174, 14.275], [-0.138, 7.729, 12.157], [8.938, 6.659, 6.29], [8.978, 0.225, 6.518], [0.027, 0.865, 12.856], [2.813, 1.052, 8.597], [0.377, 5.047, 10.452], [2.411, 2.322, 9.556], [1.496, 1.924, 10.827], [3.078, 5.786, 11.977], [6.332, 6.811, 11.827], [8.029, 9.513, 7.075], [5.223, 9.5, 17.436], [8.782, 1.258, 22.602], [3.534, 9.091, 21.501], [0.036, 7.652, 23.025], [5.283, 1.256, 22.602], [-0.159, 2.731, 17.702], [8.782, 6.507, 22.601], [1.808, 8.962, 17.364], [1.784, 7.974, 21.208], [7.032, 9.094, 21.504], [1.784, 6.504, 22.598], [1.744, 3.664, 17.59], [0.03, 5.211, 22.967], [0.033, 3.84, 21.499], [8.762, 5.532, 18.824], [7.028, 5.214, 22.974], [1.75, 0.112, 18.75], [0.098, 9.267, 19.332], [7.034, 2.406, 23.028], [8.722, 9.389, 17.532], [5.284, 2.726, 21.213], [1.109, 8.062, 13.159], [7.035, 7.655, 23.028], [3.533, 7.652, 23.027], [7.032, 3.844, 21.502], [8.422, 1.863, 18.229], [7.022, 8.225, 17.687], [5.066, 0.188, 19.0], [6.992, 9.637, 19.345], [1.784, 2.724, 21.207], [3.531, 2.403, 23.026], [3.721, 8.148, 17.409], [7.028, -0.035, 22.977], [8.771, 0.005, 21.017], [7.134, 1.722, 15.82], [3.489, 9.304, 19.322], [0.036, 2.402, 23.026], [1.779, -0.0, 21.016], [1.741, 5.216, 18.931], [7.026, 6.734, 19.205], [3.623, 4.122, 19.356], [3.706, 2.836, 17.664], [0.172, 0.571, 17.205], [3.271, 6.506, 18.566], [6.938, 9.158, 15.618], [0.034, 9.09, 21.5], [8.782, 7.979, 21.213], [5.279, 0.004, 21.016], [0.03, -0.038, 22.969], [3.533, 3.842, 21.5], [1.78, 5.25, 21.015], [5.57, 1.838, 18.049], [5.412, 6.966, 17.314], [5.284, 6.504, 22.601], [5.277, 5.253, 21.015], [5.293, 5.568, 18.829], [0.262, 1.451, 19.33], [0.193, 6.522, 18.758], [3.534, -0.039, 22.972], [8.815, 4.172, 17.27], [5.284, 7.977, 21.213], [3.33, 1.381, 19.142], [8.771, 5.254, 21.016], [7.038, 3.098, 17.414], [9.05, 0.175, 18.985], [8.783, 2.728, 21.213], [1.784, 1.255, 22.599], [-0.163, 8.089, 17.453], [3.533, 5.21, 22.971], [8.625, 6.922, 17.298], [7.034, 4.155, 19.271], [0.99, 6.871, 16.034], [6.131, 3.952, 11.294], [6.824, 0.237, 14.816], [-0.047, 2.349, 15.586], [9.26, 8.891, 12.402], [2.277, 2.091, 13.342], [1.768, -0.066, 14.742], [3.287, 1.407, 14.906], [-0.092, 4.103, 19.362], [1.59, 8.251, 15.003], [-0.155, 9.045, 15.569], [2.898, 1.055, 16.756], [3.818, 3.014, 15.53], [0.029, 0.532, 15.247], [3.406, 8.149, 15.404]]}, "run_times": ["melt and quench of 2 cells with the learned potential PET-MAD, 64 runs (158 atoms): 1,985 to 5,702 s each on 4 vCPUs (AMD EPYC, Intel Xeon).", "r²SCAN relaxation, 128 runs (158 atoms): 85 to 743 s each on 16 vCPUs (AMD EPYC, Intel Xeon).", "HSE06 single point, 4 runs (158 atoms): 402 to 542 s each on 16 vCPUs (AMD EPYC)."]}